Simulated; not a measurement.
{"formula": "Tl5Se2I", "space_group": "I4/mcm", "property": "surface energy and band edges", "of": {"face": "(1 0 1)", "termination": "half a plane of Tl, with Se at 1.16 Å beneath it as cut"}, "method": {"name": "r²SCAN+rVV10 on a slab, with HSE06 for the band edges that are marked so", "program": "dft", "known_error": "In our tests on ten faces, ionisation energies were on average 0.4 eV off in HSE06 and 0.8 in r²SCAN, and up to 1.1 and 1.7 too low (MgO), and seven faces' affinities 0.3 and 0.4 eV off on average, and up to 0.9 and 1.2; the surface energy is untested."}, "notes": ["The cut leaves half of one plane on each side, and a face that ends in a whole plane can have very different values.", "The slab is bare and stoichiometric. A learned potential (PET-OMat) chose its cut and starting positions, from which r²SCAN+rVV10 relaxed it, with its middle held. A reconstruction may have been missed.", "The remaining notes are on the crystal's structure and ground state.", "Without spin–orbit coupling, a narrow gap in r²SCAN+rVV10 of a compound of Sb, Te, Hg or Tl can be too wide as well as too narrow.", "With spin–orbit coupling a gap in r²SCAN+rVV10 is usually too narrow, so it needn't be nearer the real one than the gap without."], "values": {"surface_energy_J_per_m2": 0.32, "ionisation_energy_eV": 4.14, "electron_affinity_eV": 3.23, "ionisation_energy_hse06_eV": 4.16, "electron_affinity_hse06_eV": 3.13, "gap_at_face_eV": 0.91, "tensile_surface_stress_averaged_over_directions_N_per_m": 0.4, "outer_atoms_move_out_from_slab_middle_A": {"Tl": {"least": -0.16, "greatest": -0.06}}}, "structure": {"cell": {"a": 8.671, "c": 13.521}, "sites": [["Tl", "4c", 0, 0, 0], ["Tl", "16l", 0.1436, 0.6436, 0.1399], ["Se", "8h", 0.3385, 0.8385, 0], ["I", "4a", 0, 0, 0.25]], "relaxed_in": "r²SCAN+rVV10", "starting_structure": "a calculated one from the Materials Project", "slab": {"atoms": 96, "thickness_A": 21.9, "surface_cell": {"a": 9.13, "b": 15.29, "gamma": 93.3}}}, "ground_state": {"method": "r²SCAN+rVV10", "program": "dft", "energy_above_hull_meV_per_atom": 0, "magnetic_order": "none"}, "notes_on_the_results": {"notes": ["The cut breaks 8.6 Tl–Se (3.25 to 3.26 Å) and 7.2 Tl–I (3.38 to 3.65 Å) bonds per nm², besides 2.9 Tl–Tl (3.52 Å) contacts, for the two new faces together.", "The values leave out spin–orbit coupling, which takes the crystal's gap from 0.91 to 0.73 eV, and can move both band edges.", "Another cut of this face gives 0.34 J/m²."]}, "run_times": {"this_property": ["The learned potential PET-OMat, first guess at the structure, which DFT may not use (16 atoms): 11 s on 4 vCPUs (AMD EPYC).", "The learned potential PET-OMat, screening and relaxations of candidate slabs, 3 runs (at most 128 atoms): from 91 s (1 face) to 8.2 min (12 faces) on 16 vCPUs, summing to 12 min.", "r²SCAN+rVV10 relaxation in a fixed cell, 8 runs (cell with vacuum): from 31 s (32 atoms, 9 k-points, 5 steps) to 4.8 min (96 atoms, 6 k-points, 5 steps) on 16 vCPUs, summing to 19 min.", "r²SCAN+rVV10 single point, 12 runs: from 26 s (48 atoms, 16 k-points, cell with vacuum) to 3.5 min (96 atoms, 8 k-points, cell with vacuum) on 16 vCPUs, summing to 15 min.", "r²SCAN+rVV10 single point, 3 runs: from 51 s (16 atoms, 80 k-points) to 1.7 min (16 atoms, 96 k-points) on 4 vCPUs (Intel Xeon), summing to 3.5 min.", "r²SCAN+rVV10 single point with band energies, 4 runs (cell with vacuum): from 3.0 min (48 atoms, 16 k-points, bands at 11 k-points) to 15 min (96 atoms, 8 k-points, bands at 14 k-points) on 16 vCPUs (Intel Xeon), summing to 29 min.", "r²SCAN+rVV10 single point with band energies, 2 runs (16 atoms, bands at 1 k-point): 19 s (3×3×3 k-mesh) and 30 s (75 k-points) on 4 vCPUs (Intel Xeon).", "HSE06 single point with band energies (16 atoms, 3×3×3 k-mesh, bands at 2 k-points): 41 s on 16 vCPUs (AMD EPYC).", "HSE06 single point, 4 runs (4 k-points, cell with vacuum): from 98 s (32 atoms) to 14 min (64 atoms) on 16 vCPUs (Intel Xeon), summing to 32 min.", "Together these used 29 vCPU-hours.", "These runs were for 4 cuts of its faces together."]}}